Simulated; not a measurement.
{"formula": "VSe2", "space_group": "P-3m1", "property": "cell", "units": {"volume": "Å³ per atom", "a": "Å", "c": "Å"}, "notes": ["A calculated cell leaves out zero-point and thermal expansion, unless its method names them.", "The starting structure is a calculated one from the Materials Project, with 3 atoms in the primitive cell.", "The ground states with a U are in PBE+U (U = 2.4 eV on V).", "Each ground state has the lowest of a few collinear magnetic orders, which needn't be the real crystal's.", "A method without structure_from relaxed the crystal itself. Its time sums all of its runs on this crystal, with any search of magnetic orders. A method with structure_from starts from that ground state, whose runs its time leaves out, and so does one with relaxed_again_from, which then relaxes the crystal by its own method. Runs on elements and free atoms, which many crystals share, are mostly left out too. Machines differ, so like runs' times can differ severalfold. K-points are counted before symmetry."], "notes_on_several_methods": [{"methods": ["AM05", "BLYP", "PBE", "PBEsol", "revPBE", "RPBE", "BEEF-vdW", "optB86b-vdW", "optB88-vdW", "PBE+D3", "rev-vdW-DF2", "revPBE+D3", "rVV10", "vdW-DF-cx", "vdW-DF2", "vdW-DF3-opt2", "LAK", "MS2", "OFR2", "revTPSS", "r²SCAN", "r²SCAN+D3", "r²SCAN+D4", "r²SCAN+rVV10", "r²SCAN-L", "SCAN"], "note": "The ground state's runs didn't search the filling of the open d or f shell, so a state of lower energy, perhaps with a gap, may have been missed."}], "calculated": {"the local density approximation": [{"method": "LDA", "program": "our DFT code", "values": {"volume": 18.14, "a": 3.253, "c": 5.937}, "magnetic_order": "none", "vCPU_hours": 0.28, "longest_run": "Our DFT code, LDA relaxation (3 atoms, 4,400 k-points, spin-polarised, 5 steps): 20 s on 16 vCPUs (Intel Xeon)"}], "GGAs": [{"method": "AM05", "program": "VASP 6.6.1", "caution": "Some of these results are doubtful; see the notes after them.", "values": {"volume": 22.7, "a": 3.263, "c": 7.388}, "magnetic_order": "ferromagnetic, undecided", "notes_on_the_results": {"notes": ["Its relaxation moved far from the starting structure, so its bonding may differ from the real crystal's."]}}, {"method": "BLYP", "program": "our DFT code", "caution": "Some of these results are doubtful; see the notes after them.", "values": {"volume": 43.57, "a": 3.509, "c": 12.254}, "magnetic_order": "ferromagnetic, undecided", "vCPU_hours": 1.8, "longest_run": "Our DFT code, BLYP relaxation (12 atoms, 96 k-points, spin-polarised, cell with vacuum, 18 steps): 1.7 min on 16 vCPUs (Intel Xeon)", "notes_on_the_results": {"notes": ["Its relaxation moved far from the starting structure, so its bonding may differ from the real crystal's.", "Its layers, chains or molecules are all but unbound in this functional, so its volume probably depends on where the relaxation stopped."]}}, {"method": "PBE", "program": "our DFT code", "values": {"volume": 22.74, "a": 3.341, "c": 7.054}, "magnetic_order": "antiferromagnetic, undecided", "vCPU_hours": 1.2, "longest_run": "Our DFT code, PBE relaxation (12 atoms, 1,000 k-points, spin-polarised, 4 steps): 2.1 min on 16 vCPUs (Intel Xeon)"}, {"method": "PBEsol", "program": "our DFT code", "values": {"volume": 19.14, "a": 3.277, "c": 6.176}, "magnetic_order": "antiferromagnetic, undecided", "vCPU_hours": 0.64, "longest_run": "Our DFT code, PBEsol relaxation (3 atoms, 4,356 k-points, spin-polarised, 6 steps): 38 s on 16 vCPUs (Intel Xeon)"}, {"method": "revPBE", "program": "our DFT code", "caution": "Some of these results are doubtful; see the notes after them.", "values": {"volume": 30.62}, "magnetic_order": "antiferromagnetic, undecided", "vCPU_hours": 2.2, "longest_run": "Our DFT code, revPBE relaxation (12 atoms, 120 k-points, spin-polarised, 14 steps): 1.8 min on 16 vCPUs (Intel Xeon)", "notes_on_the_results": {"notes": ["Its relaxed structure has space group P2_1/m.", "Its layers, chains or molecules are all but unbound in this functional, so its volume probably depends on where the relaxation stopped."]}}, {"method": "RPBE", "program": "our DFT code", "caution": "Some of these results are doubtful; see the notes after them.", "values": {"volume": 28.37}, "magnetic_order": "antiferromagnetic, undecided", "vCPU_hours": 2.9, "longest_run": "Our DFT code, RPBE single point with band energies (12 atoms, 800 k-points, bands at 204 k-points, spin-polarised): 4.0 min on 16 vCPUs (Intel Xeon)", "notes_on_the_results": {"notes": ["Its relaxed structure has space group P2_1/m.", "Its layers, chains or molecules are all but unbound in this functional, so its volume probably depends on where the relaxation stopped."]}}], "GGAs with dispersion forces": [{"method": "BEEF-vdW", "program": "VASP 6.6.1", "values": {"volume": 22.21, "a": 3.423, "c": 6.568}, "magnetic_order": "ferromagnetic, undecided"}, {"method": "optB86b-vdW", "program": "VASP 6.6.1", "values": {"volume": 19.75, "a": 3.332, "c": 6.16}, "magnetic_order": "ferromagnetic, undecided"}, {"method": "optB88-vdW", "program": "VASP 6.6.1", "values": {"volume": 20.42, "a": 3.374, "c": 6.213}, "magnetic_order": "ferromagnetic, undecided"}, {"method": "PBE+D3", "program": "our DFT code", "values": {"volume": 18.79, "a": 3.296, "c": 5.992}, "magnetic_order": "antiferromagnetic, undecided", "vCPU_hours": 0.56, "longest_run": "Our DFT code, PBE+D3 relaxation (6 atoms, 2,178 k-points, spin-polarised, 7 steps): 33 s on 16 vCPUs (Intel Xeon)"}, {"method": "rev-vdW-DF2", "program": "VASP 6.6.1", "values": {"volume": 19.74, "a": 3.335, "c": 6.147}, "magnetic_order": "ferromagnetic, undecided"}, {"method": "revPBE+D3", "program": "our DFT code", "values": {"volume": 17.89, "a": 3.275, "c": 5.777}, "magnetic_order": "antiferromagnetic, undecided", "vCPU_hours": 0.6, "longest_run": "Our DFT code, revPBE+D3 relaxation (3 atoms, 4,356 k-points, spin-polarised, 6 steps): 23 s on 16 vCPUs (Intel Xeon)"}, {"method": "rVV10", "program": "VASP 6.6.1", "values": {"volume": 20.9, "a": 3.419, "c": 6.195}, "magnetic_order": "ferromagnetic, undecided"}, {"method": "vdW-DF-cx", "program": "VASP 6.6.1", "values": {"volume": 19.16, "a": 3.301, "c": 6.093}, "magnetic_order": "antiferromagnetic, undecided"}, {"method": "vdW-DF2", "program": "VASP 6.6.1", "values": {"volume": 23.41, "a": 3.562, "c": 6.39}, "magnetic_order": "ferromagnetic, undecided"}, {"method": "vdW-DF3-opt2", "program": "VASP 6.6.1", "values": {"volume": 19.52, "a": 3.328, "c": 6.104}, "magnetic_order": "ferromagnetic, undecided"}], "meta-GGAs": [{"method": "LAK", "program": "VASP 6.6.1", "values": {"volume": 22.69, "a": 3.485, "c": 6.471}, "magnetic_order": "ferromagnetic, undecided"}, {"method": "MS2", "program": "VASP 6.6.1", "notes": ["In our tests on magnetic metals, MS2's runs in VASP on one structure settled in states up to 0.17 eV per atom apart."], "values": {"volume": 21.77}, "magnetic_order": "ferromagnetic, undecided"}, {"method": "OFR2", "program": "VASP 6.6.1", "values": {"volume": 19.72, "a": 3.338, "c": 6.131}, "magnetic_order": "antiferromagnetic, undecided"}, {"method": "revTPSS", "program": "VASP 6.6.1", "values": {"volume": 20.11, "a": 3.313, "c": 6.347}, "magnetic_order": "ferromagnetic, undecided"}, {"method": "r²SCAN", "program": "our DFT code", "values": {"volume": 21.59, "a": 3.421, "c": 6.389}, "magnetic_order": "ferromagnetic, undecided", "vCPU_hours": 1.7, "longest_run": "Our DFT code, r²SCAN relaxation (12 atoms, 192 k-points, spin-polarised, 7 steps): 1.7 min on 16 vCPUs (Intel Xeon)"}, {"method": "r²SCAN", "program": "VASP 6.6.1", "values": {"volume": 21.58, "a": 3.421, "c": 6.388}, "magnetic_order": "ferromagnetic, undecided"}, {"method": "r²SCAN+D3", "program": "our DFT code", "values": {"volume": 20.31, "a": 3.4, "c": 6.085}, "magnetic_order": "ferromagnetic, undecided", "vCPU_hours": 2.0, "longest_run": "Our DFT code, r²SCAN+D3 relaxation (12 atoms, 1,152 k-points, spin-polarised, 6 steps): 2.5 min on 16 vCPUs (Intel Xeon)"}, {"method": "r²SCAN+D4", "program": "our DFT code", "values": {"volume": 20.75, "a": 3.409, "c": 6.182}, "magnetic_order": "ferromagnetic, undecided", "vCPU_hours": 1.4, "longest_run": "Our DFT code, r²SCAN+D4 relaxation (6 atoms, 800 k-points, spin-polarised, 5 steps): 56 s on 16 vCPUs (Intel Xeon)"}, {"method": "r²SCAN+rVV10", "program": "our DFT code", "values": {"volume": 20.53, "a": 3.407, "c": 6.127}, "magnetic_order": "ferromagnetic, undecided", "vCPU_hours": 1.6, "H100_GPU_hours": 0.0014, "longest_run": "Our DFT code, r²SCAN+rVV10 relaxation (12 atoms, 1,152 k-points, spin-polarised, 4 steps): 2.4 min on 16 vCPUs (AMD EPYC)"}, {"method": "r²SCAN-L", "program": "VASP 6.6.1", "values": {"volume": 21.59, "a": 3.427, "c": 6.368}, "magnetic_order": "antiferromagnetic"}, {"method": "SCAN", "program": "VASP 6.6.1", "values": {"volume": 21.24, "a": 3.405, "c": 6.348}, "magnetic_order": "ferromagnetic, undecided"}], "functionals with a Hubbard U": [{"method": "PBE+U", "program": "our DFT code", "values": {"volume": 24.35}, "magnetic_order": "ferromagnetic, undecided", "vCPU_hours": 2.2, "longest_run": "Our DFT code, PBE+U relaxation (6 atoms, 1,568 k-points, spin-polarised, 5 steps): 77 s on 16 vCPUs (Intel Xeon)"}], "hybrid functionals": [{"method": "HSE06", "program": "our DFT code", "values": {"volume": 23.41, "a": 3.434, "c": 6.877}, "magnetic_order": "antiferromagnetic", "vCPU_hours": 100, "longest_run": "Our DFT code, HSE06 relaxation (6 atoms, 96 k-points, spin-polarised, 8 steps): 4.5 h on 16 vCPUs (AMD EPYC)"}, {"method": "HSE06+D3", "program": "our DFT code", "values": {"volume": 19.02}, "magnetic_order": "antiferromagnetic", "vCPU_hours": 26, "H100_GPU_hours": 0.0014, "longest_run": "Our DFT code, HSE06+D3 relaxation (6 atoms, 225 k-points, spin-polarised, 10 steps): 46 min on 16 vCPUs (AMD EPYC)"}, {"method": "HSEsol", "program": "our DFT code", "values": {"volume": 20.63, "a": 3.385, "c": 6.239}, "magnetic_order": "antiferromagnetic, undecided", "vCPU_hours": 21, "longest_run": "Our DFT code, HSEsol relaxation (6 atoms, 225 k-points, spin-polarised, 7 steps): 34 min on 16 vCPUs (AMD EPYC)"}, {"method": "PBE0", "program": "our DFT code", "values": {"volume": 23.81, "a": 3.433, "c": 6.998}, "magnetic_order": "ferromagnetic, undecided", "vCPU_hours": 19, "longest_run": "Our DFT code, PBE0 single point (6 atoms, 225 k-points, spin-polarised): 45 min on 16 vCPUs (Intel Xeon)"}, {"method": "r²SCAN0", "program": "our DFT code", "values": {"volume": 22.41}, "magnetic_order": "antiferromagnetic", "vCPU_hours": 29, "longest_run": "Our DFT code, r²SCAN0 relaxation (6 atoms, 225 k-points, spin-polarised, 10 steps): 70 min on 16 vCPUs (AMD EPYC)"}, {"method": "r²SCANh", "program": "our DFT code", "values": {"volume": 22.0, "a": 3.443, "c": 6.43}, "magnetic_order": "antiferromagnetic", "vCPU_hours": 34, "longest_run": "Our DFT code, r²SCANh relaxation (6 atoms, 225 k-points, spin-polarised, 8 steps): 77 min on 16 vCPUs (Intel Xeon)"}]}, "without_a_value": [{"methods": ["B3LYP in our DFT code"], "why": "It gave no result. It was stopped before it finished."}, {"methods": ["AFQMC on the volume"], "why": "Our set-up doesn't run it: As it's set up here, AFQMC walks closed shells at one k-point, so it takes only an insulator without moments, and this crystal isn't one."}], "notes_on_the_results": {"notes_on_several_methods": [{"methods": ["MS2", "PBE+U", "HSE06+D3", "r²SCAN0"], "note": "Its relaxed structure has space group C2/m."}]}}